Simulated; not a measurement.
{"formula": "Ac3Ga2RhO9", "space_group": "P-3m1", "property": "band gap", "method": {"name": "HSE06, without phonons or spin–orbit coupling, but for the values that name the coupling", "program": "dft", "known_error": "In our tests on 13 compounds of Ru, Rh or Os without moments, to which it gave under 2.3 eV, HSE06's gap was always wider than the measured one, by 0.35 eV on average."}, "notes": ["If this gap lies between the filled and the empty d levels of Rh, excitations within that shell can absorb light far below it.", "The change that spin–orbit coupling makes to the gap is from HSE06 made self-consistent with it."], "structure": {"cell": {"a": 5.601, "c": 6.87}, "sites": [["Ga", "2d", "1/3", "2/3", 0.3397], ["Rh", "1a", 0, 0, 0], ["Ac", "1b", 0, 0, 0.5], ["Ac", "2d", "1/3", "2/3", 0.8383], ["O", "3f", 0.5, 0, 0.5], ["O", "6i", 0.17, 0.83, 0.1713]], "relaxed_in": "r²SCAN", "starting_structure": "a calculated one from the Alexandria database"}, "values": {"band_gap_eV": 3.2, "gap_type": "direct", "valence_top_at": "L", "conduction_bottom_at": "L", "least_direct_gap_eV": 3.2, "band_gap_with_spin_orbit_eV": 3.18, "least_direct_gap_with_spin_orbit_eV": 3.18}, "ground_state": {"method": "r²SCAN", "program": "dft", "energy_above_hull_meV_per_atom": 10, "band_gap_eV": 1.72, "band_gap_with_spin_orbit_eV": 1.7, "magnetic_order": "none"}, "run_times": {"this_property": ["HSE06 single point with band energies (15 atoms, 4×4×4 k-mesh, bands at 2 k-points): 28 s on 32 vCPUs (Intel Xeon).", "HSE06 single point with band energies (15 atoms, 18 k-points, bands at 1 k-point): 22 s on 16 vCPUs (Intel Xeon).", "HSE06+SOC single point with band energies (15 atoms, 18 k-points, bands at 1 k-point): 5.0 min on 32 vCPUs (Intel Xeon).", "Together these used 3.0 vCPU-hours."]}}